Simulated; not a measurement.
{"formula": "AuI3", "space_group": "P-1", "property": "spin–orbit splittings at the band edges", "method": {"name": "r²SCAN with spin–orbit coupling", "program": "dft", "known_error": "In our tests on 11 semiconductors with no atom heavier than tellurium, r²SCAN's split-off energies were typically 5% under the measured ones (in Carrier and Wei, arXiv:cond-mat/0403409), while its gaps are usually too narrow, and its spin splittings have had only one test against measurement (Sakano et al., arXiv:1205.3005)."}, "notes": ["The bands, and so the gap, were made self-consistent with spin–orbit coupling, with no atom moved.", "The crystal has an inversion, which with time reversal keeps every level twofold, so no band's spins are split.", "Coordinates of k are in the reciprocal axes of the conventional cell.", "The remaining notes are on the crystal's structure and ground state.", "Another structure of this formula may hold other molecules, as an isomer does, and then isn't a form of the same compound."], "caution": "The crystal's structure or ground state is in some doubt; see the notes after the results.", "values": {"r²SCAN_gap_without_the_coupling_eV": 0.36, "r²SCAN_gap_with_the_coupling_eV": 0.33, "valence_top_at": "near k = (0.22, −0.3, 0.26)", "conduction_bottom_at": "zone-boundary point k = (0, 0, 0.5)", "valence_spin_splitting_meV": 0, "valence_spin_splitting_coefficient_α_eV_Å": 0, "conduction_spin_splitting_meV": 0, "conduction_spin_splitting_coefficient_α_eV_Å": 0}, "structure": {"cell": {"a": 6.818, "b": 6.986, "c": 7.061, "alpha": 69.49, "beta": 79.16, "gamma": 73.05}, "sites": [["Au", "2i", 0.0092, 0.1636, 0.1722], ["I", "2i", 0.2368, 0.5138, 0.7247], ["I", "2i", 0.2508, 0.8275, 0.0764], ["I", "2i", 0.2832, 0.1475, 0.4008]], "relaxed_in": "r²SCAN+rVV10", "starting_structure": "a calculated one from the Open Quantum Materials Database"}, "ground_state": {"method": "r²SCAN+rVV10", "program": "dft", "energy_above_hull_meV_per_atom": 7, "magnetic_order": "none"}, "notes_on_the_results": {"notes": ["Without the coupling, neither edge is a threefold level that lies clear of the other bands, so no split-off energy is given.", "The remaining notes are on the crystal's structure and ground state.", "The crystal lies 7 meV per atom above another structure of this formula, one built by analogy with a form of AuBr₃, in space group P2_1/c.", "In r²SCAN+rVV10, a gap as narrow as this crystal's is often half the real one, or less."]}, "run_times": {"this_property": ["r²SCAN single point (8 atoms, 36 k-points): 13 s on 4 vCPUs (Intel Xeon).", "r²SCAN single point (8 atoms, 144 k-points): 20 s on 16 vCPUs (Intel Xeon).", "r²SCAN single point with band energies, 2 runs (8 atoms, 80 k-points): 8 s (bands at 118 k-points) and 10 s (bands at 244 k-points) on 16 vCPUs (AMD EPYC).", "r²SCAN single point with band energies (8 atoms, 80 k-points, bands at 30 k-points): 32 s on 4 vCPUs (Intel Xeon).", "r²SCAN+SOC single point with band energies (8 atoms, 60 k-points, with a search for the band edges over many further k-points): 14 s on 16 vCPUs (AMD EPYC).", "Together these used 17 vCPU-minutes."]}}